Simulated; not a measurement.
{"property": "capture of carriers at a defect's level", "host": "α-Al₂O₃", "formula": "Al2O3", "space_group": "R-3c", "defect": "In on a site of Al", "symbol": "In_Al", "level": "(0/-1)", "series": ["Capture at the levels of In_Al in α-Al₂O₃", "Capture at the (0/-1) level of In_Al in α-Al₂O₃, alone and with a neighbouring defect", "Capture at the (0/-1) level of defects on a site of Al in α-Al₂O₃", "Capture at the (0/-1) level of In on a cation's site, in several hosts"], "method": "Every value is calculated by DFT, and not measured, in our plane-wave PAW DFT code. Each is under its method's name: the screened hybrid HSE06; DD-r²SCAN, which is r²SCAN with a share of 1/ε∞ = 0.322 of unscreened exact exchange; the middle-range hybrid HISS; or plain r²SCAN, whose gap is too narrow. The cell has 190 sites, on r²SCAN's lattice, with one mean-value k-point and smooth cutoffs centred on 510 eV (HSE06 and HISS) and 540 eV (DD-r²SCAN and r²SCAN). Each charge's start came from a search of many sites, shapes and spins in r²SCAN and HSE06. HSE06 relaxed those starts. To find two states that a downhill path joins, one charge's structure is then given the other charge and relaxed. Each method relaxed both states at those spins, and followed each along the line through the minima, with closed shells kept unpolarised. Lower electronic states were searched for at both minima's structures, and not at the other points. The points take a looser SCF tolerance than the default, which moved a test's energy by under 0.2 meV. Where the carrier leaves its orbital on the defect, the difference of the two curves is extended as a straight line. Levels have Kumagai and Oba's correction (Phys. Rev. B 89, 195205), and count from that method's own band edges. The ions beyond the cell are added, as a second vibration that a point charge displaces, to the relaxation energies, Huang–Rhys factors, light, barriers and cross-sections. Cross-sections follow Alkauskas, Yan and Van de Walle (Phys. Rev. B 90, 075202), on each method's anharmonic curves. All take HSE06's electron–phonon coupling with the bands within 26 meV of the edge, uncorrected for the cell's charge, and a point charge's Sommerfeld factor at HSE06's harmonic mean mass. That analysis is by our own code. There is no spin–orbit coupling, dispersion term, vibrational entropy or narrowing of the gap by vibrations.", "lab_check": {"result": "This kind missed most of the marks that were set before it was compared with measurements. Only its levels passed. The figures are HSE06's, mostly for Si, Ge and GaN, and no gate oxide or silicon nitride was checked.", "levels": "Passed in HSE06 and DD-r²SCAN, and missed in the other two. 55 of 57 were found, and missed by 0.13 eV on average (10% of the gap), and by up to 0.67. DD-r²SCAN's missed by 0.13, HISS's by 0.18 and r²SCAN's by 0.28. Differences within a host missed by 0.14 eV, which is 90% of their mean size, though those over 0.2 eV had the right sign in 93% of pairs. The only three in oxides (Ga₂O₃ and ZnO) were all about 0.4 eV too shallow (34 to 71% of their depth). HSE06's gaps of GaN and AlN are 8% too narrow, and the other hybrids' 5 to 16% too wide. Oxides' gaps may be further off.", "relaxation_energies": "Missed. 20 were too large by 0.17 eV on average (53% of the measured mean), as an offset and not a factor, and the other hybrids' were larger still. In GaN about 0.07 eV of that comes from how the measured ones are defined. Changes within a host were good to 28%, and those over 0.1 eV had the right sign in 96% of pairs. Ten phonon energies were 37% too low, largely as they leave out the ions beyond the cell.", "light": "Missed. All 16 energies were too low, by 0.45 eV on average (17%; DD-r²SCAN's missed by 12% and HISS's by 11%) and by up to 1.3 in ZnO, though changes over 0.2 eV within a host all had the right sign. Ten widths in GaN were within 11% on average, but their order was unreliable.", "cross_sections": "Missed badly. 30 of 44 got a value. The 16 that release under three times their relaxation energy were off by a median factor of 10, and by up to 10⁵. The other 14 were off by a median factor of about 6,000, and by up to 10¹⁰ or more, nearly all too low, as were all 7 at attractive centres.", "barriers": "Missed. The cross-sections' own had a value for only 11, which missed by 0.02 eV on average, or as much as their size. Of the 16 classical barriers on the curves, 8 were under 0.1 eV, and the rest were 0.12 to 2.3 eV. So a high barrier or a small cross-section here doesn't show that the real capture is slow."}, "known_error": "A random sample, of 69 levels of 25 defects, was repeated in HSE06 in a cell about twice as large, at one k-point. In gaps over 2 eV the levels moved by 0.3% of the gap on average, the relaxation energies by 1.5% of their mean and the barriers by 5% of theirs. In narrower gaps those were 1.3%, 7% and 27%, the last mostly in a few cases. Cross-sections typically moved under twofold, but at worst by over 10⁵ (in Ge). By the later, fuller set of those repeats, about one in nine distances between the minima, and one in seven Huang–Rhys factors, moved by 10% or more. Searching 26 crossings in all coordinates changed their barriers by about 20% of their mean, and lowered 5 by over 0.1 eV. In a small cell, VASP's HSE06 repeated 172 sums of the two relaxation energies to 0.3% of their mean in the wider gaps, and to 0.5% in the narrower. In one more it ended in another electronic state, and was 55% higher. A barrier that rests on an extended curve is rough. Searching 47 defects again, with three times the random moves, found a state that was over 0.1 eV lower at 5 of their 154 stable charges (3%), all in oxides.", "definitions": "Q is the mass-weighted distance along the straight line from the higher charge's minimum (x = 0) to the lower's (x = 1). A charge's relaxation energy is its energy at the other's structure above its own minimum. Its phonon energy is from the cell's curvature along Q about that minimum, and its Huang–Rhys factor counts the phonons in its relaxation. A barrier on the curves is the least classical energy at which the two states meet, with the carrier at its band's edge. Tunnelling or a crossing off the line can make a real activation energy far lower, and a repulsive centre's field adds to it. Marcus's is (released − λ)²/4λ, for the mean relaxation energy λ, where the two are within twofold. A capture is inverted if it releases more than the final charge's relaxation energy. Light's energies are vertical ones, between the level and that band's edge. They're given where they lie in the gap and both charges keep the carrier on the defect, and don't show that it glows. A width is at half height, for a Gaussian. It takes one vibration along the line for all those in the cell, and so is narrower than they would give wherever soft and stiff ones both take part. A cross-section is for direct capture by many phonons alone, into one final structure, and is the coefficient over √(3kT/m), with the density-of-states mass. It leaves out capture through excited or hydrogen-like states, other vibrations, Auger capture and light, so a real one can be far larger. The carrier is taken to be in its band, though many oxides trap holes by themselves. A host's atom between the sites, with an empty site beside it, has sometimes just swung aside by about 1 Å, with its bonds whole. A small v is a vacancy.", "notes_with_values_in_HSE06_unless_they_name_another_method": ["Some of these results are doubtful; see the notes after them."], "band_gap_eV": {"HSE06": 8.11, "DD-r²SCAN": 10.15, "HISS": 9.45, "r²SCAN": 7.15}, "level_above_valence_band_eV": {"HSE06": 7.46, "DD-r²SCAN": 8.71, "HISS": 8.36, "r²SCAN": 6.64}, "distance_between_the_minima_u½Å": {"HSE06": 2.66, "DD-r²SCAN": 2.65, "HISS": 2.69, "r²SCAN": 2.62}, "longest_move_of_an_atom_Å": {"HSE06": 0.2, "DD-r²SCAN": 0.2, "HISS": 0.2, "r²SCAN": 0.2}, "part_of_each_relaxation_energy_from_ions_beyond_the_cell_eV": 0.39, "states": [{"charge": 0, "net_spin_μB": 0, "structure_in_HSE06": "One In lies on a 6-fold site of Al, with 6 O at 2.01 to 2.18 Å.", "relaxation_energy_eV": {"HSE06": 1.61, "DD-r²SCAN": 1.74, "HISS": 1.77, "r²SCAN": 1.56}, "phonon_energy_meV": {"HSE06": 39, "DD-r²SCAN": 41, "HISS": 41, "r²SCAN": 39}, "Huang_Rhys_factor": {"HSE06": 35.0, "DD-r²SCAN": 37.0, "HISS": 38.0, "r²SCAN": 34.0}}, {"charge": -1, "net_spin_μB": 1, "structure_in_HSE06": "One In lies 0.35 Å from a 6-fold site of Al, with 6 O at 2.10 to 2.34 Å.", "relaxation_is_a_rough_one_from_an_extended_curve_in": "HSE06, DD-r²SCAN, HISS and r²SCAN", "relaxation_energy_eV": {"HSE06": 1.48, "DD-r²SCAN": 1.63, "HISS": 1.65, "r²SCAN": 1.38}, "phonon_energy_meV": {"HSE06": 37, "DD-r²SCAN": 40, "HISS": 40, "r²SCAN": 36}, "Huang_Rhys_factor": {"HSE06": 33.0, "DD-r²SCAN": 34.0, "HISS": 35.0, "r²SCAN": 31.0}}], "electron_capture": {"reaction": "In_Al(0) + e⁻ → In_Al(-1)", "centre": "neutral", "energy_released_eV": {"HSE06": 0.66, "DD-r²SCAN": 1.44, "HISS": 1.09, "r²SCAN": 0.51}, "barrier_rests_on_an_extended_curve_in": "HSE06, DD-r²SCAN, HISS and r²SCAN", "barrier_on_the_curves_eV": {"DD-r²SCAN": 0.01, "HISS": 0.05}, "Marcus's_barrier_eV": {"HSE06": 0.13, "DD-r²SCAN": 0.01, "HISS": 0.06, "r²SCAN": 0.16}, "absorbed_light_that_frees_the_carrier_eV": {"HSE06": 2.27, "DD-r²SCAN": 3.18, "HISS": 2.86, "r²SCAN": 2.07}, "doubts_on_the_cross_section": "A value over 1.1e-13 cm² passes what s-wave scattering allows at 300 K, so it only shows that the capture is very fast.", "direct_multiphonon_cross_section_at_300_K_cm²": {"HSE06": 5.7e-15, "DD-r²SCAN": 2.7e-13, "HISS": 5.9e-14, "r²SCAN": 2.3e-15}, "its_range_among_the_hybrids_in_decades": 1.7, "in_HSE06": {"coupling_eV_per_u½Å": 0.22, "coupling_taken_at": "In_Al(-1)", "Sommerfeld_factor_at_300_K": 1.0, "coefficient_at_300_K_cm³_per_s": 1.1e-07, "cross_section_cm²": {"150 K": 2.7e-15, "450 K": 9.7e-15}, "its_activation_energy_near_300_K_eV": 0.04}}, "hole_capture": {"reaction": "In_Al(-1) + h⁺ → In_Al(0)", "centre": "attractive", "energy_released_eV": {"HSE06": 7.46, "DD-r²SCAN": 8.71, "HISS": 8.36, "r²SCAN": 6.64}, "barrier_on_the_curves_eV": {"HSE06": "over 2.5", "DD-r²SCAN": "over 2.5", "HISS": "over 2.5", "r²SCAN": "over 2.5"}, "Marcus's_barrier_eV": {"HSE06": "over 2.5", "DD-r²SCAN": "over 2.5", "HISS": "over 2.5", "r²SCAN": "over 2.5"}, "emitted_light_eV": {"HSE06": 5.85, "DD-r²SCAN": 6.97, "HISS": 6.59, "r²SCAN": 5.08}, "its_width_at_0_K_eV": {"HSE06": 0.7, "DD-r²SCAN": 0.72, "HISS": 0.73, "r²SCAN": 0.69}, "doubts_on_the_cross_section": "In HSE06 the capture releases over three times its relaxation energy, where one vibration gives far too little, and other routes usually take over. An attractive centre often captures much faster through its hydrogen-like states.", "direct_multiphonon_cross_section_at_300_K_cm²": {"HSE06": "under 1e-24", "DD-r²SCAN": "under 1e-24", "HISS": "under 1e-24", "r²SCAN": "under 1e-24"}, "in_HSE06": {"coupling_eV_per_u½Å": 0.027, "coupling_taken_at": "In_Al(-1)", "Sommerfeld_factor_at_300_K": 15.0}}, "agreement_between_methods": {"the_level_lies": {"in the gap's upper half": "HSE06, DD-r²SCAN, HISS and r²SCAN"}, "the_lower_barrier_on_the_curves_is": {"the electron's": "HSE06, DD-r²SCAN, HISS and r²SCAN"}, "the_electron's_capture_is": {"not inverted": "HSE06, DD-r²SCAN, HISS and r²SCAN"}, "the_hole's_capture_is": {"inverted": "HSE06, DD-r²SCAN, HISS and r²SCAN"}, "range_of_λ_among_the_hybrids_as_percent_of_its_mean": 10}, "atoms_in_HSE06": {"orbital_that_takes_the_carrier": "By Löwdin's projections at x = 0.5 and one k-point, which can make like atoms differ, it has 42% on In1 (mostly s), 8% on O2 (mostly p), 8% on O3 (mostly p) and 8% on O1 (mostly p), and 5% on the half of the atoms that is furthest from the defect.", "bonds_and_near_distances_that_change_most_Å_from_0_to_-1": ["O4–In1 2.178 → 2.339", "O6–In1 2.178 → 2.339", "O5–In1 2.178 → 2.339", "O1–In1 2.011 → 2.098", "O3–In1 2.011 → 2.098", "O2–In1 2.011 → 2.098"], "columns": "atom | place at x = 0, in Å from the defect's middle | move to x = 1, in Å | moments at x = 0 and 1, in μB | Bader charges likewise", "nearest_atoms": ["In1 | 0.00 0.00 0.00 | 0.00 0.00 0.20 | 0.00 0.39 | 2.00 1.46", "O1 | 1.87 -0.12 0.74 | 0.17 0.00 -0.04 | 0.00 0.10 | -1.61 -1.65", "O2 | -1.04 -1.56 0.74 | -0.09 -0.14 -0.04 | 0.00 0.10 | -1.61 -1.65", "O3 | -0.83 1.68 0.74 | -0.08 0.15 -0.04 | 0.00 0.10 | -1.61 -1.65", "O4 | 0.73 1.34 -1.55 | 0.01 0.00 -0.01 | 0.00 0.02 | -1.65 -1.68", "O5 | 0.80 -1.30 -1.55 | 0.00 -0.01 -0.01 | 0.00 0.02 | -1.65 -1.68", "O6 | -1.53 -0.04 -1.55 | -0.01 0.00 -0.01 | 0.00 0.02 | -1.65 -1.68"]}, "curves_in_HSE06": {"columns": "x | Q in u½Å | the cell's energy in eV above its own minimum, of In_Al(0) | of In_Al(-1). Brackets mark a point that the curve leaves out, as one charge's electrons are changing their state there or before it, and a dash one that wasn't obtained.", "points": ["-1.40 | -3.72 | 2.607 | (3.676)", "-1.03 | -2.75 | 1.405 | (2.487)", "-0.68 | -1.81 | 0.605 | (1.685)", "-0.33 | -0.89 | 0.144 | (1.179)", "0.00 | 0.00 | 0.000 | (0.842)", "0.25 | 0.67 | 0.079 | (0.559)", "0.50 | 1.33 | 0.312 | 0.272", "0.75 | 2.00 | 0.694 | 0.071", "1.00 | 2.66 | 1.218 | 0.000", "1.35 | 3.61 | 2.193 | 0.147", "1.72 | 4.57 | 3.438 | 0.598", "2.10 | 5.58 | 5.001 | 1.392", "2.51 | 6.68 | 6.935 | 2.586"]}, "host_crystal": {"primitive_cell_Å": ["-4.7596 0.0000 0.0000", "2.3798 -4.1219 0.0000", "-2.3798 1.3740 4.3321"], "supercell_matrix": [[-2, -3, -1], [0, 2, -1], [3, 0, -1]], "nearest_image_Å": 12.7, "means_over_directions_in_r²SCAN": {"optical_permittivity": 3.1, "static_permittivity": 10.1, "mean_longitudinal_optical_phonon_meV": 108}, "masses_of_one_band_and_valley_in_HSE06": {"electron": {"density_of_states": 0.38, "harmonic_mean": 0.38}, "hole": {"density_of_states": 2.1, "harmonic_mean": 0.9}}}, "notes_on_the_results": {"notes_with_values_in_HSE06_unless_they_name_another_method": ["In_Al(-1) is never the lowest charge (a negative U), by at least 0.05 eV: 0 and -2 are equal at 7.41 eV from the valence band's edge."]}, "run_times": ["HSE06 relaxation and search for lower electronic states in our DFT code (190 atoms): 209 s on 32 vCPUs (Intel Xeon).", "HSE06 relaxation and search for lower electronic states in our DFT code, 2 runs (190 atoms): 18 to 21 s each on one H100.", "HSE06 in our DFT code: both charges' relaxations, the points of both curves, and the searches for lower electronic states (190 atoms): 133 s on one H100.", "HSE06 relaxation of the perfect supercell, and band edges in the primitive cell, in our DFT code (190 atoms): 22 s on one H200.", "HSE06 electron–phonon couplings with the band edges in our DFT code (190 atoms): 108 s on one H100.", "DD-r²SCAN in our DFT code: both charges' relaxations, the points of both curves, and the searches for lower electronic states (190 atoms): 165 s on one H100.", "DD-r²SCAN relaxation of the perfect supercell, and band edges in the primitive cell, in our DFT code (190 atoms): 14 s on one H200.", "HISS in our DFT code: both charges' relaxations, the points of both curves, and the searches for lower electronic states (190 atoms): 165 s on one H100.", "HISS relaxation of the perfect supercell, and band edges in the primitive cell, in our DFT code (190 atoms): 28 s on one H200.", "r²SCAN in our DFT code: both charges' relaxations, the points of both curves, and the searches for lower electronic states (190 atoms): 564 s on 32 vCPUs (AMD EPYC 9755).", "r²SCAN relaxation of the perfect supercell, and band edges in the primitive cell, in our DFT code (190 atoms): 12 s on 32 vCPUs (AMD EPYC)."]}